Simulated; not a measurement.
{"formula": "Sr2Cu2Au", "space_group": "C2/m", "property": "orbital make-up of the electronic states", "method": {"name": "r²SCAN, with Löwdin's projections of the states", "program": "our DFT code", "known_error": "In our tests on 61 crystals, our DFT code and VASP agreed within 0.05 eV on a centre and 1 point on a share nine times in ten, but another choice of orbitals often changes a share by 10 to 60% of itself, and typically moves a centre by 0.1 eV, or by 0.3 for an early metal's d and 0.7 for a metal's p."}, "notes": ["Our DFT code projects the states on free atoms' orbitals, made orthogonal by Löwdin's method, and our own script averages over energy, so counts and shares are approximate.", "A shell's centre is the mean energy of the middle 80% of its filled states, over all its element's atoms, and its marks are the means around their 10% and 90% points. Its count includes its share of the bonds, so a formally empty shell has one too.", "Energies are from the Fermi level, and states are counted down to −12 eV. A shell may have gaps between its marks, so its centre is a mean and needn't be a level. Weight in a distant band can pull a mark far out, and the centre too.", "Densities of states are of both spins, and are converged to about 5%, except beside narrow peaks and in dips. Those at the Fermi level are averaged over about 0.1 eV, so beside a steep edge they take in its tail.", "The empty d shell of Sr is projected on for the shares, and not for the counts.", "The d shell of Sr is wide enough to take in part of the neighbours' states, so its weight at the Fermi level can be too high.", "These states are calculated without spin–orbit coupling, which would split Au 5d."], "caution": "Some of these results are doubtful; see the notes after them.", "values": {"filled_shells": {"Cu 3d": {"electrons_per_atom": 9.9, "centre_eV": -2.77, "lower_mark_eV": -3.5, "upper_mark_eV": -2.2}, "Au 5d": {"electrons_per_atom": 9.8, "centre_eV": -4.99, "lower_mark_eV": -5.4, "upper_mark_eV": -3.8}}, "states_at_the_fermi_level_per_eV_per_atom": 0.43, "mean_states_per_eV_per_atom_in_ranges_from_the_fermi_level": {"−1.5 to 0 eV": 0.33, "−0.3 to 0 eV": 0.36, "0 to 0.3 eV": 0.51, "0 to 1.5 eV": 0.66}, "shares_at_the_fermi_level_percent": {"Sr 4d": 49, "Cu 3d": 6, "Au 5d": 2, "the rest": 43}, "states_at_the_fermi_level_per_eV_per_atom_of_its_element": {"Sr 4d": 0.52, "Cu 3d": 0.06, "Au 5d": 0.05}}, "structure": {"cell": {"a": 11.216, "b": 4.453, "c": 11.47, "beta": 116.46}, "sites": [["Sr", "4i", 0.0932, 0, 0.3909], ["Sr", "4i", 0.3027, 0, 0.8602], ["Cu", "4i", 0.0407, 0, 0.9195], ["Cu", "4i", 0.3978, 0, 0.3958], ["Au", "4i", 0.425, 0, 0.1802]], "relaxed_in": "r²SCAN", "starting_structure": "a calculated one from the Alexandria database"}, "ground_state": {"method": "r²SCAN", "program": "our DFT code", "energy_above_hull_meV_per_atom": 65, "magnetic_order": "none"}, "notes_on_the_results": {"notes": ["Within 1.5 eV of the Fermi level the density of states, per eV and atom and averaged over about 0.1 eV, is highest (0.83) at the upper end of that range. Within 1.5 eV of the Fermi level it is lowest (0.25) at −1.35 eV.", "The rest of the states lies in shells that aren't named, such as most elements' outer s, or in no orbital, as between the atoms. At the Fermi level it is so large that the named shells are a poor description. Most metals' empty p shells aren't projected on, so their neighbours' counts and shares take in part of that weight."]}, "run_times": {"this_property": ["Our DFT code, r²SCAN single point with density of states, 2 runs (10 atoms, 9×9×9 k-mesh, 16×16×16 k-mesh for the density of states): 2.4 to 2.7 min each on 16 vCPUs (AMD EPYC).", "Of these, the runs added for the analysis of the shells (methods run: r²SCAN) used 44 vCPU-minutes.", "Of these, the runs added for the analysis of the Fermi level (methods run: r²SCAN) used 38 vCPU-minutes.", "A calculation may also rest on runs that weren't added for it."]}}